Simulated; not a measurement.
{"formula": "TmPtSb", "space_group": "F-43m", "property": "point defect", "of": {"defect": "O on Sb's site"}, "method": {"name": "HSE06 supercell at one k-point, with the atoms held where r²SCAN left them after a search in PBEsol, and corrected for its size", "program": "VASP 6.6.1, with our DFT code for the band gap and the permittivities, our DFT code for the step to the valence-band top, and pydefect 0.10.1 for the correction", "known_error": "Twenty donors' levels were 0.13 eV from measured ones on average, but the eight deeper than 0.1 eV were 0.3 off and the worst 1.2. Any check of this hybrid's levels against measurement, here or in the notes, used r²SCAN's step from the supercell's highest filled level to the valence-band top. None was repeated with the hybrid's own step, which is used here. That step is calculated in our DFT code, and is taken to be the same in VASP."}, "notes": ["Charges from +1 to −3 were calculated, in a supercell of 48 atoms whose images lie 11.3 Å apart. There, at one mean-value k-point, away from Γ, VASP relaxed 22 defect structures with PBEsol, and then, with r²SCAN, the best at each charge that the defect held. A relaxation stops, often at its first step in the second functional, once it is predicted to gain under 4 meV more in the first or 8 meV in the second, and that gain is counted. One that runs out of steps may have up to 50 meV left. The size correction (after Kumagai and Oba) uses a static permittivity of 16.8, from our DFT code's perturbation theory with r²SCAN. That functional gives this crystal a direct gap of only 0.29 eV, so the permittivity is a rough one, from a coarse k-mesh that avoids the points of high symmetry.", "Only the nearest neighbours are listed, so longer bonds may be left out.", "The remaining notes are on the crystal's structure and ground state.", "Tm is calculated as trivalent, with its 4f electrons held in the core, so their moment and levels are left out. Its PAW file is pslibrary's, regenerated with an added f projector that was set by agreement with VASP.", "Tm's empty 4f level may really lie below the conduction band, and narrow the gap.", "The ground state's band edges weren't searched for again with spin–orbit coupling, so its gap with that may be too wide. The ground state's two gaps alone don't show whether spin–orbit coupling has inverted the bands.", "With spin–orbit coupling a gap in r²SCAN is usually too narrow, unless the bands are inverted, so it needn't be nearer the real one than the gap without.", "The ground state's values with spin–orbit coupling are our DFT code's without it, plus the changes that VASP finds in r²SCAN, since our DFT code can't add it with our PAW files that hold 4f electrons in the core."], "caution": "Some of these results are doubtful; see the notes after them.", "structure": {"cell": {"a": 6.511}, "sites": [["Tm", "4a", 0, 0, 0], ["Pt", "4c", 0.25, 0.25, 0.25], ["Sb", "4b", 0.5, 0.5, 0.5]], "relaxed_in": "r²SCAN", "starting_structure": "a calculated one from the Materials Project"}, "values": {"host_band_gap_eV": 0.61, "stable_charges": [0, -1], "transition_levels": [{"charges": "0/-1", "above_valence_band_eV": null, "below_conduction_band_eV": null}]}, "ground_state": {"method": "r²SCAN", "program": "our DFT code", "energy_above_hull_meV_per_atom": 0, "magnetic_order_without_4f_moments": "none"}, "notes_on_the_results": {"notes": ["VASP then ran HSE06 on four of the defect's structures and on the perfect cell, with the atoms held. Those are the states that were stable in r²SCAN or might become so, and the hybrid hasn't tested any other charge. The valence-band top is the perfect cell's highest level, moved by HSE06's own step from its k-point to the true top, and the gap of 0.6 eV is HSE06's by our DFT code. These values leave out spin–orbit coupling, which narrows the ground state's gap by 0.23 eV. The 4f electrons of Tm are held in the core, so any band edge, level or trapping that they would bring is left out. The step from the perfect cell's highest filled level to the valence-band top is 0.68 eV, by two HSE06 runs in our DFT code on r²SCAN's structures: the perfect supercell at its one k-point, and the crystal's own cell on a k-mesh. Having only one k-point shifts that level, usually downwards through the exact exchange, and counting the step from it cancels that error.", "A carrier that is widely spread in r²SCAN isn't shown to be localised in the hybrid. In so small a cell its exchange with itself and the size correction then make its level too deep, so that isn't settled. In our tests such acceptors came out 0.15 to 0.35 eV deeper than measured.", "As the Fermi level rises through the gap, the defect's charge goes from 0 to −1. (0/−1) isn't settled, and came out 0.07 eV above the valence-band top and 0.54 eV below the conduction-band bottom. No positive state was found to be stable in the gap (though the crossing (+1/0) lies only 0.29 eV inside the valence band).", "Counting from the valence-band top, the study from r²SCAN's energies, in the same gap, has (0/−1) shallow, about 0.015 eV from the valence-band top by a hydrogen-like model.", "At a charge of 0, with one unpaired electron and 59% of the atoms' spin on four Tm and one Pt, it has 3 Tm at 2.18 Å, where Sb had 4 Pt at 2.82 Å and 6 Tm at 3.26 Å (of which 3 Tm are now 4.41 Å away and 4 Pt are now 3.06 to 4.59 Å away), and lies 1.6 Å off the site. At a charge of −1, it has 3 Tm at 2.16 Å, where Sb had 4 Pt at 2.82 Å and 6 Tm at 3.26 Å (of which 3 Tm are now 4.45 to 4.47 Å away and 4 Pt are now 3.08 to 4.62 Å away), and lies 1.7 Å off the site.", "The remaining notes are on the crystal's structure and ground state.", "Without spin–orbit coupling, a narrow gap in r²SCAN of a compound of Sb, Te, Hg or Tl can be too wide as well as too narrow."]}, "run_times": {"this_property": ["Our DFT code, r²SCAN single point (3 atoms, 5×5×5 k-mesh): 4 s on 4 vCPUs (AMD EPYC).", "Our DFT code, HSE06 single point (3 atoms, 6×6×6 k-mesh): 12 s on 16 vCPUs (AMD EPYC).", "Our DFT code, HSE06 single point with band energies (3 atoms, 6×6×6 k-mesh, bands at 2 k-points): 25 s on 16 vCPUs (AMD EPYC).", "Our DFT code, r²SCAN single point with band energies (3 atoms, 7×7×7 k-mesh, bands at 4 k-points): 5 s on 4 vCPUs (AMD EPYC).", "Our DFT code, r²SCAN DFPT permittivity and Born charges with their ground state (3 atoms, 5×5×5 k-mesh): 31 s on 4 vCPUs (AMD EPYC).", "Our DFT code, r²SCAN DFPT Γ-point phonons with their ground state (3 atoms, 5×5×5 k-mesh): 48 s on 4 vCPUs (AMD EPYC).", "pydefect, finite-size charge corrections, 27 runs: 2 to 3 s each on 4 vCPUs, summing to 55 s.", "Our DFT code, HSE06 single point of the perfect supercell for the step to the valence-band top (48 atoms, 1 k-point): 53 s on 16 vCPUs (Intel Xeon).", "Our DFT code, HSE06 single point with band edges for the step to the valence-band top (3 atoms, 392 k-points): 24 s on 16 vCPUs (Intel Xeon).", "Its runs, timed or not, include those on the perfect crystal, and the semilocal search for the defect's structures."]}}